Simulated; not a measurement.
{"formula": "Mg(VO)2(PO4)2", "space_group": "P2_1/c", "property": "effective masses", "method": {"name": "r²SCAN+U without spin–orbit coupling or phonons, as the bare bands' conductivity masses, averaged over each edge's carriers at 300 K", "program": "The DFT code and BoltzTraP2 26.3.1"}, "notes": ["A carrier's mass is the harmonic mean over directions.", "The distance to the next band is the least at one k-point, among the states within 0.1 eV of the edge.", "The moments are held in their order, which a real crystal may have lost at 300 K. Another order, even of nearly the same energy, can halve or double a heavy mass.", "Values are capped at 50 mₑ. A heavier mass is only rough, and the interpolation's noise can make it far too light.", "These masses can depend strongly on the U, and with the same U two codes differed by a quarter in one of our tests. Real carriers in such a crystal may hop as small polarons, which are left out.", "Coordinates of k are in the reciprocal axes of the conventional cell.", "The remaining notes are on the crystal's structure and ground state.", "r²SCAN+U can choose the wrong magnetic order, or give one to a crystal that really has none.", "A U can give moments to a compound with one d electron that really has none, as it does the metal SrVO₃, and VO₂, whose ions really pair."], "caution": "Some of these results are doubtful; see the notes after them.", "structure": {"cell": {"a": 6.326, "b": 7.325, "c": 7.367, "beta": 90.28}, "sites": [["Mg", "2a", 0, 0, 0], ["V", "4e", 0.2588, 0.2197, 0.6702], ["P", "4e", 0.2503, 0.6211, 0.8741], ["O", "4e", 0.0582, 0.7489, 0.382], ["O", "4e", 0.2208, 0.0051, 0.2073], ["O", "4e", 0.2318, 0.1621, 0.8857], ["O", "4e", 0.2621, 0.508, 0.0471], ["O", "4e", 0.4438, 0.744, 0.8542]], "relaxed_in": "r²SCAN+U (U = 1 eV on V)", "starting_structure": "a guess, made by putting other elements into another crystal's structure, and relaxing or resizing it with learned potentials"}, "values": {"electron_mass_mₑ": 3.2, "electron_masses_by_direction_mₑ": {"at 9° from c": 1.7, "at 9° from the normal to the bc plane": 3.0, "along b": "over 50"}, "electron_density_of_states_mass_mₑ": 7.5, "effective_density_of_conduction_states_at_300_K_per_cm3": 5.1e+20, "conduction_bottom_at": "near k = (0.49, 0.5, −0.2)", "distance_to_the_next_conduction_band_of_its_spin_eV": 0.04, "hole_mass_mₑ": 31, "hole_masses_by_direction_mₑ": {"along a": 16, "along c": "over 50", "along b": "over 50"}, "hole_density_of_states_mass_mₑ": 26, "effective_density_of_valence_states_at_300_K_per_cm3": 3.3e+21, "valence_top_at": "zone-boundary point k = (0.5, 0.5, 0)", "distance_to_the_next_valence_band_of_its_spin_eV": 0.0}, "ground_state": {"method": "r²SCAN+U", "program": "dft", "energy_above_hull_meV_per_atom": 0, "magnetic_order": "antiferromagnetic"}, "notes_on_the_results": {"notes": ["Electrons, whose edge lies at a point near k = (0.49, 0.5, −0.2): 1.69 mₑ at 9° from c, 2.98 at 9° from the normal to the bc plane and 400 along b, with a harmonic mean of 3.23. Their density-of-states mass, with all bands and valleys, is 7.47 mₑ. At the edge's own wavevector, the next band of its spin lies 0.17 eV higher. Among the states within 0.1 eV of the edge, that vertical distance falls to about 0.04 eV.", "Holes, whose edge lies at the zone-boundary point k = (0.5, 0.5, 0): 16.1 mₑ along a, 52 along c and 60 along b, with a harmonic mean of 30.6. Their density-of-states mass, with all bands and valleys, is 25.8 mₑ. At the edge's own wavevector, the next band of its spin lies 0.14 eV lower. Among the states within 0.1 eV of the edge, that vertical distance falls to zero.", "The gap of these bands, 1.82 eV, is well under HSE06's, 3.42, but HSE06 can overstate the gaps of such compounds, so either may be the nearer."], "on_the_method": {"known_error": "We have no test on magnets or on bands as narrow as its electrons' and holes', whose masses depend strongly on the functional and the U, and whose real carriers often hop as small polarons."}}, "run_times": {"this_property": ["r²SCAN+U single point with band energies, 6 runs (30 atoms, 108 k-points, spin-polarised): from 54 s (bands at 1 k-point) to 4.9 min (bands at 320 k-points) on 16 vCPUs (AMD EPYC), summing to 16 min.", "BoltzTraP2, band interpolation and Boltzmann transport (30 atoms, 12 bands, 566 irreducible k-points): 7 s on 4 vCPUs (AMD EPYC).", "Together these used 4.2 vCPU-hours."]}}